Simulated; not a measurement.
{"formula": "MnNi4Pt", "space_group": "Cmmm", "property": "magnetocrystalline anisotropy and orbital moments", "method": {"name": "r²SCAN with spin–orbit coupling, in the projected form, by second variation, summed by tetrahedra", "program": "dft", "known_error": "On 20 ferromagnetic metals in our tests, given their measured structures and orders, it had the measured easy direction for 16 and the anisotropy constant within a factor of two for 10, but another order can reverse its sign. r²SCAN has no unique form for spins that can tilt. On 60 random magnets with small cells, in the DFT code but with smearing, older PAW data and coarser k-meshes, the spin–orbit part in its multicollinear form, which we trust less, differed from the projected form's by a median of 21%, and had the other sign for 6. In the projected form, second variation came within 10% of self-consistent runs for 56 of the 58 of those that had both."}, "notes": ["With so heavy an element, second variation can be a third off a self-consistent result.", "The anisotropy is for 0 K, and includes the dipolar energy. We haven't tested the orbital moments against measurements.", "An element's sites are numbered as they come in the structure.", "The remaining notes are on the crystal's structure and ground state.", "r²SCAN can give a metal moments that are too large, or that the real one lacks, and can choose the wrong order."], "caution": "Some of these results are doubtful; see the notes after them.", "values": {"anisotropy_constant_MJ_per_m3": 0.23, "anisotropy_energy_meV_per_magnetic_atom": 0.021, "easy_axis": "b", "hard_axis": "c", "direction_is_clear_of_the_k_point_error": false, "spin_magnetisation_T": 1.14, "orbital_moments_μB": {"spins along b": {"Mn": 0.028, "Ni1": 0.055, "Ni2": 0.05, "Pt": 0.034}, "spins along a": {"Mn": 0.023, "Ni1": 0.027, "Ni2": 0.042, "Pt": 0.073}}}, "structure": {"cell": {"a": 3.64, "b": 10.742, "c": 3.654}, "sites": [["Mn", "2a", 0, 0, 0], ["Ni", "4i", 0, 0.3275, 0], ["Ni", "4j", 0, 0.1745, 0.5], ["Pt", "2c", 0.5, 0, 0.5]], "relaxed_in": "r²SCAN", "starting_structure": "a calculated one from the Alexandria database"}, "ground_state": {"method": "r²SCAN", "program": "dft", "energy_above_hull_meV_per_atom": 39, "magnetic_order": "ferromagnetic"}, "notes_on_the_results": {"notes": ["Spin–orbit coupling is added to the collinear state by second variation. In r²SCAN the spin moments within atomic spheres are Mn 3.72, Ni1 0.83, Ni2 0.80, Pt 0.32 μB. The magnetic atoms are taken to be those of Mn, Ni1 and Ni2.", "The easiest direction comes out as b. Spins along a cost 0.0209 meV per magnetic atom more, and along c, the hardest, 0.0326. The barrier between the first two is K = 0.235 MJ/m³, to within about 0.254 from the k-points and how they are summed. K is too near its error, so which direction is easier isn't settled.", "In meV per magnetic atom, the energy along a less that along b is made of +0.066 from spin–orbit coupling in second variation with smearing, −0.045 from removing the smearing and +0.000 from the dipolar fields between the atoms (without a sample's shape). Half the change in each element's spin–orbit energy is Mn +0.020, Ni +0.033, Pt +0.018. That splits what two elements cause together equally between them, and would add up to the first part if second order were exact. The shares leave out what removing the smearing adds, so they are at best a rough guide to which element causes the anisotropy.", "Orbital moments are means over a site's atoms, projected on orthogonalised (Löwdin) atomic orbitals, in second variation, and positive where parallel to the atom's spin.", "The anisotropy field 2|K|/M would be 0.52 T and the hardness 0.47, but no field, magnetic hardness or energy product is given as a value, since K's sign isn't settled.", "The dipolar part is summed over the spin density of the run without spin–orbit coupling. It leaves out each atom's field on itself, taking an atom to be all the points that lie nearest to it.", "In its projected form, r²SCAN sees the spin density only along the direction that is being tested, so a tilt of the spins away from that direction has no exchange field.", "The finest k-mesh has 15,552 points. The directions' energies are summed on it by tetrahedra, which have no smearing but converge more slowly with the k-mesh. The density, the spin and orbital moments and the elements' shares have a Gaussian smearing of 0.1 eV. The PAW data and the cutoff, of 627 eV, are the defaults of the DFT code."]}, "run_times": {"this_property": ["r²SCAN single point (6 atoms, 576 k-points, spin-polarised): 26 s on 4 vCPUs (Intel Xeon).", "NumPy and SciPy, dipolar sum over the spin density: 3 s on 4 vCPUs (Intel Xeon).", "r²SCAN single point with force-theorem magnetic anisotropy, continued from the converged state, 2 runs (6 atoms, 576 k-points, spin-polarised): 3.6 min (4,608-point k-mesh for the non-self-consistent bands) and 7.5 min (15,552-point k-mesh for the non-self-consistent bands) on 4 vCPUs (Intel Xeon).", "Together these used 47 vCPU-minutes."]}}